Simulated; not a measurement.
{"formula": "Ba2ErCu3O6", "space_group": "P4/mmm", "property": "altermagnetism and spin splitting", "method": {"name": "r²SCAN+U (U = 3 eV on Cu)", "program": "our DFT code", "known_error": "Its classing of a given order agreed with a second analysis for all 137 antiferromagnets in our tests, so it is as sure as the calculated order and structure."}, "notes": ["The class leaves out the moments of the 4f electrons that are held in the core, and so holds only while those have no order of their own.", "The remaining notes are on the crystal's structure and ground state.", "Er is calculated as trivalent, with its 4f electrons held in the core, so their moment and levels are left out. Its PAW file is pslibrary's, regenerated with an added f projector that was set by agreement with VASP.", "In our tests on ten oxides and oxychlorides of divalent Cu, the gap in r²SCAN with a U missed measured ones by 0.4 eV on average, and was from 1.0 too narrow to 0.4 too wide.", "r²SCAN+U can choose the wrong magnetic order, or give one to a crystal that really has none."], "structure": {"cell": {"a": 3.841, "c": 11.858}, "sites": [["Ba", "2g", 0, 0, 0.3044], ["Er", "1a", 0, 0, 0], ["Cu", "1d", 0.5, 0.5, 0.5], ["Cu", "2h", 0.5, 0.5, 0.1354], ["O", "2h", 0.5, 0.5, 0.3472], ["O", "4i", 0, 0.5, 0.1181]], "relaxed_in": "r²SCAN+U (U = 3 eV on Cu)", "starting_structure": "a calculated one from the Open Quantum Materials Database"}, "values": {"is_altermagnet_without_4f_moments": false, "largest_spin_moment_within_a_sphere_without_4f_moments_μB": 0.59}, "ground_state": {"method": "r²SCAN+U", "program": "our DFT code", "energy_above_hull_meV_per_atom": 0, "magnetic_order_without_4f_moments": "antiferromagnetic"}, "notes_on_the_results": {"notes": ["In the calculated order, spins are opposed in all of the Cu2–Cu2 pairs at 3.21 Å and in all at 3.84 Å. An element's sites are numbered as they come in the structure. The real crystal's pattern can be another.", "It isn't an altermagnet, since a translation takes one spin's atoms to the other's, which makes the two spins' bands the same at every k-point. None of the orders that were searched is one."]}}